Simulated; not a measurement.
{"material": "In₀.₁₈₇₅Al₀.₈₁₂₅N/Al₀.₉₃₇₅Ga₀.₀₆₂₅N on GaN(0001)", "family": "junctions of wurtzite nitrides and oxides", "design": {"substrate": "GaN", "face": "0001", "first": "In0.1875Al0.8125N", "second": "Al0.9375Ga0.0625N"}, "junction": "In₀.₁₈₇₅Al₀.₈₁₂₅N/Al₀.₉₃₇₅Ga₀.₀₆₂₅N on GaN(0001)", "substrate": "GaN", "face": "0001", "method": "VASP 6.6.1, with our DFT code for larger cells. Each layer is strained to the substrate's lattice and relaxed in r²SCAN+rVV10. Its band edges are HSE06's, plus the shift that spin–orbit coupling gives the valence edge in r²SCAN. A superlattice of the two, relaxed in r²SCAN, lines them up. An alloy's conduction edge is the centre of its lowest unfolded valley. For the first layer, our DFT code then relaxed the small cell and several random ones of 256 atoms in r²SCAN+rVV10, under the same strain, and calculated their levels in HSE06. The random cells' mean edges take the place of the small cell's. They are lined up with that cell by the mean potential at their atoms. The two programs' energies are matched at the small cell's highest filled and lowest empty levels, and our DFT code's unfolded weights are scaled to match VASP's in the small cell. The superlattice, the spin–orbit shift and the structures that are shown are the small cell's.", "check_against_measurements": {"summary": "Against ten measured wurtzite junctions, all with GaN or ZnO as one side, changes in the barrier for holes were worse than predicting none. That comes from ScAlN on GaN, which missed a second-hand value (Jin et al., 2020, as quoted by Lonergan et al., 2026) by 0.79 eV. Our DFT code gives the same barrier within 0.01, and the cause is unchecked. Scandium was left out of these rules after that was seen. The other nine missed by 0.07 on average, where their measured barriers average only 0.11 and none is over 0.25, so they miss the bar too. Of four barriers for electrons, two came out at about half the measured value, and one at over twice it. Larger barriers are unchecked, and the gaps weren't scored.", "properties": {"barrier for electrons": {"bar": "missed, with only four measured junctions against the six needed, which were 0.18 eV off on barriers that average 0.33", "least_change_taken_as_resolved": "0.35 eV"}, "barrier for holes": {"bar": "missed, with an error in a change of 0.25 eV, or 0.09 without one junction with scandium, where predicting no change has 0.17 and the bar is half of that", "least_change_taken_as_resolved": "0.35 eV"}}, "failed": {"barrier for holes, counting one junction with scandium, which was then left out of the family": "an error in a change of 0.25 eV, against a bar of 0.09 and 0.17 for predicting no change"}}, "limits": "The atoms are at rest and the interfaces abrupt. Each layer is taken as coherent and uniform, whether or not it could be grown so. This method's gaps are mostly too small, by up to about 0.3 eV in cubic III–V compounds, 0.5 in cubic II–VI ones and 0.9 in ZnO, so it can close a narrow gap that is really open. On this polar face the layers' polarisation gives them fields. The barriers are the steps at the interfaces, without those. In the first layer, the small cell lines indium up in a chain, which tends to lift and split its top valence levels. That is why the edges are from larger cells. The splitting and the structures that are shown, the superlattice's too, have the chain, and aren't the random alloy's. The random cells' standard errors are only from the scatter between them, and their edges aren't known to have converged with their size. In the first layer, the highest level of some random cells is a tail state with little of Γ's weight, and their band itself lies lower. The alloy of the second layer has only its small cell. An alloy's small cell can split its top valence bands without any strain, which lifts its valence edge. The small cell also mixes the valleys, so the conduction edge can lie 0.3 eV or more above the cell's lowest level, and is then uncertain by about 0.1. The line-up is the mean over two cuts of the alloy's cell, of which the first is shown. The check against measurements was made without the larger cells, so it doesn't test that step.", "definition": "A barrier is the step in energy that a carrier meets in passing from the first layer into the second, as the mean of the superlattice's two interfaces. For electrons it is the second layer's conduction edge less the first's, and for holes the first layer's valence edge less the second's.", "barriers_eV": {"HSE06": {"electrons": 0.955, "holes": 0.07}, "HSE06 with spin–orbit coupling": {"electrons": 0.955, "holes": 0.067}}, "alignment_as_calculated": "of type I, with both carriers in the first layer, though its smaller barrier is near enough to zero for the method's error to change the type", "fields_along_0001_in_the_superlattices_layers_MV_per_cm": [-3.3, 4.2], "first_layer": {"material": "In0.1875Al0.8125N", "cell": "one special quasirandom structure of 32 atoms, and 12 random cells of 256 for its edges", "unstrained_a_by_Vegards_law_A": 3.184, "mean_strain_in_plane_percent": -0.06, "strain_along_growth_axis_percent": 0.4, "mean_tensile_stress_in_plane_GPa": 0.3, "mean_bond_lengths_A": {"Al–N": 1.908, "In–N": 2.101}, "band_gap_eV": {"HSE06": 3.904, "HSE06 with spin–orbit coupling": 3.908}, "standard_errors_of_the_random_cells_mean_eV": {"valence_edge": 0.02, "conduction_edge": 0.005, "gap": 0.024}, "small_cells_HSE06_valleys_above_its_own_conduction_edge_eV": {"Γ": [0.0], "U": [1.66, 1.71, 1.66], "K": [2.11], "M": [2.46, 2.54, 2.46]}, "small_cells_r2SCAN_splitting_of_top_two_valence_bands_by_strain_and_its_low_symmetry_eV": 0.318, "small_cells_own_highest_level_above_the_valence_edge_eV": 0.244, "structure_before_relaxing": {"cell_A": [[6.364, 0.0, 0.0], [-3.182, 5.511, 0.0], [0.0, 0.0, 10.224]], "symbols": ["In", "N", "Al", "N", "Al", "N", "Al", "N", "Al", "N", "Al", "N", "Al", "N", "Al", "N", "In", "N", "Al", "N", "Al", "N", "Al", "N", "Al", "N", "In", "N", "Al", "N", "Al", "N"], "positions_A": [[0.0, 1.837, 1.278], [0.0, 1.837, 3.195], [1.591, 0.919, 3.834], [1.591, 0.919, 0.639], [0.0, 1.837, 6.39], [0.0, 1.837, 8.307], [1.591, 0.919, 8.946], [1.591, 0.919, 5.751], [-1.591, 4.593, 1.278], [-1.591, 4.593, 3.195], [0.0, 3.674, 3.834], [0.0, 3.674, 0.639], [-1.591, 4.593, 6.39], [-1.591, 4.593, 8.307], [0.0, 3.674, 8.946], [0.0, 3.674, 5.751], [3.182, 1.837, 1.278], [3.182, 1.837, 3.195], [4.773, 0.919, 3.834], [4.773, 0.919, 0.639], [3.182, 1.837, 6.39], [3.182, 1.837, 8.307], [4.773, 0.919, 8.946], [4.773, 0.919, 5.751], [1.591, 4.593, 1.278], [1.591, 4.593, 3.195], [3.182, 3.674, 3.834], [3.182, 3.674, 0.639], [1.591, 4.593, 6.39], [1.591, 4.593, 8.307], [3.182, 3.674, 8.946], [3.182, 3.674, 5.751]]}, "structure_after_relaxing": {"cell_A": [[6.364, 0.0, 0.0], [-3.182, 5.511, 0.0], [0.0, 0.0, 10.261]], "symbols": ["In", "N", "Al", "N", "Al", "N", "Al", "N", "Al", "N", "Al", "N", "Al", "N", "Al", "N", "In", "N", "Al", "N", "Al", "N", "Al", "N", "Al", "N", "In", "N", "Al", "N", "Al", "N"], "positions_A": [[-0.0, 1.834, 1.306], [-0.0, 1.836, 3.461], [1.603, 0.891, 3.937], [1.574, 0.777, 0.466], [-0.0, 1.843, 6.389], [-0.0, 1.852, 8.305], [1.583, 0.904, 8.876], [1.594, 0.895, 5.847], [-1.572, 4.61, 1.198], [-1.461, 4.681, 3.131], [0.0, 3.717, 3.866], [0.0, 3.8, 0.558], [-1.576, 4.587, 6.458], [-1.58, 4.581, 8.331], [0.0, 3.685, 8.922], [-0.0, 3.694, 5.791], [3.182, 1.816, 1.251], [3.182, 1.692, 3.383], [4.761, 0.891, 3.937], [4.79, 0.777, 0.466], [3.182, 1.82, 6.452], [3.182, 1.837, 8.354], [4.781, 0.904, 8.876], [4.77, 0.895, 5.847], [1.572, 4.61, 1.198], [1.461, 4.681, 3.131], [3.182, 3.719, 3.877], [3.182, 3.816, 0.589], [1.576, 4.587, 6.458], [1.58, 4.581, 8.331], [3.182, 3.694, 8.915], [3.182, 3.674, 6.004]]}}, "second_layer": {"material": "Al0.9375Ga0.0625N", "cell": "one special quasirandom structure of 32 atoms", "unstrained_a_by_Vegards_law_A": 3.107, "mean_strain_in_plane_percent": 2.41, "strain_along_growth_axis_percent": -1.36, "mean_tensile_stress_in_plane_GPa": 10.8, "mean_bond_lengths_A": {"Al–N": 1.912, "Ga–N": 1.963}, "band_gap_eV": {"HSE06": 4.93, "HSE06 with spin–orbit coupling": 4.93}, "HSE06_valleys_above_conduction_edge_eV": {"Γ": [0.0], "U": [1.12, 1.12, 1.12], "K": [1.41], "M": [1.65, 1.65, 1.65]}, "r2SCAN_splitting_of_top_two_valence_bands_by_strain_and_the_cells_low_symmetry_eV": 0.452, "structure_before_relaxing": {"cell_A": [[6.364, 0.0, 0.0], [-3.182, 5.511, 0.0], [0.0, 0.0, 9.824]], "symbols": ["Al", "N", "Al", "N", "Al", "N", "Al", "N", "Al", "N", "Al", "N", "Al", "N", "Al", "N", "Al", "N", "Al", "N", "Al", "N", "Al", "N", "Al", "N", "Al", "N", "Al", "N", "Ga", "N"], "positions_A": [[0.0, 1.837, 1.228], [0.0, 1.837, 3.07], [1.591, 0.919, 3.684], [1.591, 0.919, 0.614], [0.0, 1.837, 6.14], [0.0, 1.837, 7.982], [1.591, 0.919, 8.596], [1.591, 0.919, 5.526], [-1.591, 4.593, 1.228], [-1.591, 4.593, 3.07], [0.0, 3.674, 3.684], [0.0, 3.674, 0.614], [-1.591, 4.593, 6.14], [-1.591, 4.593, 7.982], [0.0, 3.674, 8.596], [0.0, 3.674, 5.526], [3.182, 1.837, 1.228], [3.182, 1.837, 3.07], [4.773, 0.919, 3.684], [4.773, 0.919, 0.614], [3.182, 1.837, 6.14], [3.182, 1.837, 7.982], [4.773, 0.919, 8.596], [4.773, 0.919, 5.526], [1.591, 4.593, 1.228], [1.591, 4.593, 3.07], [3.182, 3.674, 3.684], [3.182, 3.674, 0.614], [1.591, 4.593, 6.14], [1.591, 4.593, 7.982], [3.182, 3.674, 8.596], [3.182, 3.674, 5.526]]}, "structure_after_relaxing": {"cell_A": [[6.364, 0.0, 0.0], [-3.182, 5.511, 0.0], [0.0, 0.0, 9.831]], "symbols": ["Al", "N", "Al", "N", "Al", "N", "Al", "N", "Al", "N", "Al", "N", "Al", "N", "Al", "N", "Al", "N", "Al", "N", "Al", "N", "Al", "N", "Al", "N", "Al", "N", "Al", "N", "Ga", "N"], "positions_A": [[0.0, 1.837, 1.197], [0.0, 1.837, 3.101], [1.589, 0.92, 3.656], [1.591, 0.918, 0.647], [0.0, 1.837, 6.111], [0.0, 1.837, 8.022], [1.591, 0.919, 8.57], [1.588, 0.92, 5.556], [-1.586, 4.596, 1.208], [-1.588, 4.595, 3.11], [0.0, 3.672, 3.656], [0.0, 3.675, 0.647], [-1.589, 4.594, 6.1], [-1.556, 4.613, 8.0], [-0.0, 3.674, 8.57], [0.0, 3.671, 5.556], [3.182, 1.831, 1.208], [3.182, 1.833, 3.11], [4.775, 0.92, 3.656], [4.773, 0.918, 0.647], [3.182, 1.835, 6.1], [3.182, 1.796, 8.0], [4.773, 0.919, 8.57], [4.776, 0.92, 5.556], [1.586, 4.596, 1.208], [1.588, 4.595, 3.11], [3.182, 3.674, 3.651], [3.182, 3.674, 0.704], [1.589, 4.594, 6.1], [1.556, 4.613, 8.0], [3.182, 3.674, 8.572], [3.182, 3.674, 5.557]]}}, "superlattice_before_relaxing": {"cell_A": [[6.364, 0.0, 0.0], [-3.182, 5.511, 0.0], [0.0, 0.0, 30.137]], "symbols": ["In", "N", "Al", "N", "Al", "N", "Al", "N", "Al", "N", "Al", "N", "Al", "N", "Al", "N", "In", "N", "Al", "N", "Al", "N", "Al", "N", "Al", "N", "In", "N", "Al", "N", "Al", "N", "In", "N", "Al", "N", "Al", "N", "Al", "N", "In", "N", "Al", "N", "Al", "N", "In", "N", "Al", "N", "Al", "N", "Al", "N", "Al", "N", "Al", "N", "Al", "N", "Al", "N", "Al", "N", "Al", "N", "Al", "N", "Al", "N", "Al", "N", "Al", "N", "Al", "N", "Al", "N", "Ga", "N", "Al", "N", "Al", "N", "Al", "N", "Al", "N", "Al", "N", "Al", "N", "Al", "N", "Al", "N"], "positions_A": [[-0.0, 1.834, 1.306], [-0.0, 1.836, 3.461], [1.603, 0.891, 3.937], [1.574, 0.777, 0.466], [0.0, 1.843, 6.389], [-0.0, 1.852, 8.305], [1.583, 0.904, 8.876], [1.594, 0.895, 5.847], [-1.572, 4.61, 1.198], [-1.461, 4.681, 3.131], [-0.0, 3.717, 3.866], [0.0, 3.8, 0.558], [-1.576, 4.587, 6.458], [-1.58, 4.581, 8.331], [0.0, 3.685, 8.922], [0.0, 3.694, 5.791], [3.182, 1.816, 1.251], [3.182, 1.692, 3.383], [4.761, 0.891, 3.937], [4.79, 0.777, 0.466], [3.182, 1.82, 6.452], [3.182, 1.837, 8.354], [4.781, 0.904, 8.876], [4.77, 0.895, 5.847], [1.572, 4.61, 1.198], [1.461, 4.681, 3.131], [3.182, 3.719, 3.877], [3.182, 3.816, 0.589], [1.576, 4.587, 6.458], [1.58, 4.581, 8.331], [3.182, 3.694, 8.915], [3.182, 3.674, 6.004], [-0.0, 1.834, 11.567], [-0.0, 1.836, 13.722], [1.603, 0.891, 14.198], [1.574, 0.777, 10.727], [-1.572, 4.61, 11.459], [-1.461, 4.681, 13.392], [-0.0, 3.717, 14.127], [0.0, 3.8, 10.818], [3.182, 1.816, 11.512], [3.182, 1.692, 13.644], [4.761, 0.891, 14.198], [4.79, 0.777, 10.727], [1.572, 4.61, 11.459], [1.461, 4.681, 13.392], [3.182, 3.719, 14.138], [3.182, 3.816, 10.85], [0.0, 1.837, 16.588], [0.0, 1.837, 18.492], [1.589, 0.92, 19.047], [1.591, 0.918, 16.039], [0.0, 1.837, 21.503], [0.0, 1.837, 23.413], [1.591, 0.919, 23.962], [1.588, 0.92, 20.947], [-1.586, 4.596, 16.6], [-1.588, 4.595, 18.501], [0.0, 3.672, 19.047], [0.0, 3.675, 16.039], [-1.589, 4.594, 21.491], [-1.556, 4.613, 23.391], [0.0, 3.674, 23.962], [0.0, 3.671, 20.947], [3.182, 1.831, 16.6], [3.182, 1.833, 18.501], [4.775, 0.92, 19.047], [4.773, 0.918, 16.039], [3.182, 1.835, 21.491], [3.182, 1.796, 23.391], [4.773, 0.919, 23.962], [4.776, 0.92, 20.947], [1.586, 4.596, 16.6], [1.588, 4.595, 18.501], [3.182, 3.674, 19.042], [3.182, 3.674, 16.096], [1.589, 4.594, 21.491], [1.556, 4.613, 23.391], [3.182, 3.674, 23.963], [3.182, 3.674, 20.949], [0.0, 1.837, 26.419], [0.0, 1.837, 28.323], [1.589, 0.92, 28.878], [1.591, 0.918, 25.869], [-1.586, 4.596, 26.43], [-1.588, 4.595, 28.332], [0.0, 3.672, 28.878], [0.0, 3.675, 25.869], [3.182, 1.831, 26.43], [3.182, 1.833, 28.332], [4.775, 0.92, 28.878], [4.773, 0.918, 25.869], [1.586, 4.596, 26.43], [1.588, 4.595, 28.332], [3.182, 3.674, 28.872], [3.182, 3.674, 25.926]]}, "superlattice_after_relaxing": {"cell_A": [[6.364, 0.0, 0.0], [-3.182, 5.511, 0.0], [0.0, 0.0, 30.137]], "symbols": ["In", "N", "Al", "N", "Al", "N", "Al", "N", "Al", "N", "Al", "N", "Al", "N", "Al", "N", "In", "N", "Al", "N", "Al", "N", "Al", "N", "Al", "N", "In", "N", "Al", "N", "Al", "N", "In", "N", "Al", "N", "Al", "N", "Al", "N", "In", "N", "Al", "N", "Al", "N", "In", "N", "Al", "N", "Al", "N", "Al", "N", "Al", "N", "Al", "N", "Al", "N", "Al", "N", "Al", "N", "Al", "N", "Al", "N", "Al", "N", "Al", "N", "Al", "N", "Al", "N", "Al", "N", "Ga", "N", "Al", "N", "Al", "N", "Al", "N", "Al", "N", "Al", "N", "Al", "N", "Al", "N", "Al", "N"], "positions_A": [[0.0, 1.84, 1.341], [0.0, 1.838, 3.5], [1.603, 0.895, 3.963], [1.576, 0.778, 0.531], [0.0, 1.844, 6.392], [0.0, 1.853, 8.304], [1.583, 0.904, 8.858], [1.593, 0.896, 5.868], [-1.57, 4.614, 1.248], [-1.458, 4.684, 3.175], [0.0, 3.717, 3.895], [-0.0, 3.809, 0.614], [-1.577, 4.587, 6.462], [-1.579, 4.582, 8.331], [0.0, 3.686, 8.905], [0.0, 3.695, 5.814], [3.182, 1.82, 1.294], [3.182, 1.696, 3.426], [4.761, 0.895, 3.963], [4.788, 0.778, 0.531], [3.182, 1.821, 6.453], [3.182, 1.838, 8.353], [4.781, 0.904, 8.858], [4.771, 0.896, 5.868], [1.57, 4.614, 1.248], [1.458, 4.684, 3.175], [3.182, 3.723, 3.895], [3.182, 3.824, 0.66], [1.577, 4.587, 6.462], [1.579, 4.582, 8.331], [3.182, 3.695, 8.896], [3.182, 3.675, 6.022], [0.0, 1.837, 11.529], [0.0, 1.837, 13.685], [1.602, 0.89, 14.142], [1.574, 0.777, 10.708], [-1.572, 4.61, 11.425], [-1.46, 4.679, 13.356], [-0.0, 3.717, 14.08], [-0.0, 3.802, 10.798], [3.182, 1.818, 11.472], [3.182, 1.694, 13.606], [4.762, 0.89, 14.142], [4.791, 0.777, 10.708], [1.572, 4.61, 11.425], [1.46, 4.679, 13.356], [3.182, 3.721, 14.086], [3.182, 3.819, 10.83], [-0.0, 1.835, 16.569], [-0.0, 1.837, 18.476], [1.587, 0.918, 19.064], [1.593, 0.89, 16.043], [-0.0, 1.833, 21.515], [-0.0, 1.835, 23.406], [1.592, 0.919, 23.96], [1.584, 0.92, 20.947], [-1.576, 4.59, 16.656], [-1.577, 4.591, 18.533], [-0.0, 3.662, 19.077], [-0.0, 3.693, 16.007], [-1.59, 4.592, 21.494], [-1.556, 4.615, 23.38], [-0.0, 3.674, 23.949], [-0.0, 3.663, 20.957], [3.182, 1.808, 16.627], [3.182, 1.818, 18.514], [4.777, 0.918, 19.064], [4.771, 0.89, 16.043], [3.182, 1.831, 21.494], [3.182, 1.793, 23.38], [4.772, 0.919, 23.96], [4.78, 0.92, 20.947], [1.576, 4.59, 16.656], [1.577, 4.591, 18.533], [3.182, 3.665, 19.049], [3.182, 3.673, 16.222], [1.59, 4.592, 21.494], [1.556, 4.615, 23.38], [3.182, 3.672, 23.951], [3.182, 3.67, 20.946], [-0.0, 1.847, 26.403], [0.0, 1.855, 28.295], [1.585, 0.907, 28.819], [1.593, 0.922, 25.855], [-1.587, 4.591, 26.402], [-1.59, 4.586, 28.28], [-0.0, 3.695, 28.854], [-0.0, 3.677, 25.837], [3.182, 1.843, 26.424], [3.182, 1.854, 28.318], [4.779, 0.907, 28.819], [4.771, 0.922, 25.855], [1.587, 4.591, 26.402], [1.59, 4.586, 28.28], [3.182, 3.704, 28.871], [3.182, 3.675, 25.892]]}, "run_times": ["r²SCAN+rVV10 relaxation of the 32-atom cell in our DFT code (32 atoms): 11 s on 16 vCPUs (AMD EPYC).", "HSE06 levels of the 32-atom cell in our DFT code (32 atoms): 21 s on 16 vCPUs (AMD EPYC).", "r²SCAN+rVV10 relaxation of a random cell of 256 atoms in our DFT code, 12 runs (256 atoms): 112 to 418 s each on 32 vCPUs (AMD EPYC, Intel Xeon).", "HSE06 levels of a random cell of 256 atoms in our DFT code, 12 runs (256 atoms): 11 to 21 s each on one H200."]}